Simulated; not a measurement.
{"formula": "Na5Tm4Si4O16F", "space_group": "I-4", "property": "orbital make-up of the electronic states", "method": {"name": "r²SCAN, with Löwdin's projections of the states", "program": "our DFT code", "known_error": "In our tests on 61 crystals, our DFT code and VASP agreed within 0.05 eV on a centre and 1 point on a share nine times in ten, but another choice of orbitals often changes a share by 10 to 60% of itself, and typically moves a centre by 0.1 eV, or by 0.3 for an early metal's d and 0.7 for a metal's p."}, "notes": ["Our DFT code projects the states on free atoms' orbitals, made orthogonal by Löwdin's method, and our own script averages over energy, so counts and shares are approximate.", "A shell's centre is the mean energy of the middle 80% of its filled states, over all its element's atoms, and its marks are the means around their 10% and 90% points. Its count includes its share of the bonds, so a formally empty shell has one too.", "What a shell has below the lowest energy that is counted, as in the 2s bands of N, O and F, is left out, so its count can be short.", "Energies are from the valence-band top, and states are counted down to −12 eV. A shell may have gaps between its marks, so its centre is a mean and needn't be a level. Weight in a distant band can pull a mark far out, and the centre too.", "The shares of the highest filled and the lowest empty state are means over any states that are degenerate with them. Those within 0.3 eV can differ, since a flatter band nearby can outweigh that state.", "The d shell of Tm is wide enough to take in part of the neighbours' states, so its weight in the filled states can be too high.", "The remaining notes are on the crystal's structure and ground state.", "Tm is calculated as trivalent, with its 4f electrons held in the core, so their moment and levels are left out. Its PAW file is pslibrary's, regenerated with an added f projector that was set by agreement with VASP.", "Tm's empty 4f level may really lie below the conduction band, and narrow the gap.", "The gap in r²SCAN is usually too narrow, unless a real 4f level lies inside it."], "caution": "Some of these results are doubtful; see the notes after them.", "values": {"filled_shells": {"Tm 5d": {"electrons_per_atom": 1.2, "centre_eV": -2.81, "lower_mark_eV": -4.9, "upper_mark_eV": -0.8}, "Si 3p": {"electrons_per_atom": 0.9, "centre_eV": -3.62, "lower_mark_eV": -4.4, "upper_mark_eV": -2.2}, "O 2p": {"electrons_per_atom": 5.1, "centre_eV": -2.01, "lower_mark_eV": -4.5, "upper_mark_eV": -0.4}, "F 2p": {"electrons_per_atom": 5.6, "centre_eV": -3.31, "lower_mark_eV": -4.6, "upper_mark_eV": -1.6}}, "shares_within_0.3_eV_of_the_valence_band_top_percent": {"O 2p": 96, "Tm 5d": 1, "the rest": 2}, "shares_within_0.3_eV_of_the_conduction_band_bottom_percent": {"Tm 5d": 8, "O 2p": 3, "the rest": 89}, "shares_of_the_highest_filled_state_percent": {"O 2p": 96, "Tm 5d": 1, "the rest": 1}, "shares_of_the_lowest_empty_state_percent": {"Tm 5d": 6, "O 2p": 1, "the rest": 92}}, "structure": {"cell": {"a": 11.402, "c": 5.354}, "sites": [["Na", "2a", 0, 0, 0], ["Na", "8g", 0.0894, 0.3949, 0.4917], ["Tm", "8g", 0.115, 0.8187, 0.4755], ["Si", "8g", 0.1045, 0.2468, 0.9883], ["O", "8g", 0.0329, 0.205, 0.7405], ["O", "8g", 0.0489, 0.1851, 0.2347], ["O", "8g", 0.1112, 0.3886, 0.0151], ["O", "8g", 0.204, 0.7617, 0.0724], ["F", "2b", 0, 0, 0.5]], "relaxed_in": "r²SCAN", "starting_structure": "a calculated one from the Materials Project"}, "ground_state": {"method": "r²SCAN", "program": "our DFT code", "energy_above_hull_meV_per_atom": 7, "magnetic_order_without_4f_moments": "none"}, "notes_on_the_results": {"notes": ["The rest of the states lies in shells that aren't named, such as most elements' outer s, or in no orbital, as between the atoms. At the conduction-band bottom it is so large that the named shells are a poor description. Most metals' empty p shells aren't projected on, so their neighbours' counts and shares take in part of that weight."]}, "run_times": {"this_property": ["Our DFT code, r²SCAN single point with density of states (30 atoms, 5×5×5 k-mesh, 12×12×12 k-mesh for the density of states): 3.4 min on 16 vCPUs (AMD EPYC)."]}}